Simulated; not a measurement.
{"formula": "Hg3GeO2F6", "space_group": "P-3m1", "property": "orbital make-up of the electronic states", "method": {"name": "r²SCAN+rVV10, with Löwdin's projections of the states", "program": "our DFT code", "known_error": "In our tests on 61 crystals, our DFT code and VASP agreed within 0.05 eV on a centre and 1 point on a share nine times in ten, but another choice of orbitals often changes a share by 10 to 60% of itself, and typically moves a centre by 0.1 eV, or by 0.3 for an early metal's d and 0.7 for a metal's p."}, "notes": ["Our DFT code projects the states on free atoms' orbitals, made orthogonal by Löwdin's method, and our own script averages over energy, so counts and shares are approximate.", "A shell's centre is the mean energy of the middle 80% of its filled states, over all its element's atoms, and its marks are the means around their 10% and 90% points. Its count includes its share of the bonds, so a formally empty shell has one too.", "What a shell has below the lowest energy that is counted, as in the 2s bands of N, O and F, is left out, so its count can be short.", "Energies are from the valence-band top, and states are counted down to −12 eV, or −17 for Hg 5d and Ge 4s. A shell may have gaps between its marks, so its centre is a mean and needn't be a level. Weight in a distant band can pull a mark far out, and the centre too.", "The shares of the highest filled and the lowest empty state are means over any states that are degenerate with them. Those within 0.3 eV can differ, since a flatter band nearby can outweigh that state.", "These states are calculated without spin–orbit coupling, which would split Hg 5d.", "The remaining notes are on the crystal's structure and ground state.", "The gap of a halide in r²SCAN+rVV10 is typically 25 to 35% too narrow, by our tests."], "caution": "Some of these results are doubtful; see the notes after them.", "values": {"filled_shells": {"Hg 5d": {"electrons_per_atom": 9.8, "centre_eV": -4.3, "lower_mark_eV": -5.9, "upper_mark_eV": -2.0}, "Ge 4s": {"electrons_per_atom": 0.5, "centre_eV": -7.86, "lower_mark_eV": -7.9, "upper_mark_eV": -6.1}, "Ge 4p": {"electrons_per_atom": 0.7, "centre_eV": -4.72, "lower_mark_eV": -5.7, "upper_mark_eV": -2.6}, "O 2p": {"electrons_per_atom": 5.1, "centre_eV": -2.43, "lower_mark_eV": -6.4, "upper_mark_eV": -0.3}, "F 2p": {"electrons_per_atom": 5.7, "centre_eV": -2.88, "lower_mark_eV": -5.5, "upper_mark_eV": -1.4}}, "shares_within_0.3_eV_of_the_valence_band_top_percent": {"O 2p": 47, "Hg 5d": 22, "F 2p": 16, "the rest": 15}, "shares_within_0.3_eV_of_the_conduction_band_bottom_percent": {"O 2p": 21, "Hg 5d": 11, "Ge 4s": 4, "F 2p": 1, "the rest": 63}, "shares_of_the_highest_filled_state_percent": {"O 2p": 57, "Hg 5d": 19, "F 2p": 7, "the rest": 17}, "shares_of_the_lowest_empty_state_percent": {"O 2p": 22, "Hg 5d": 12, "Ge 4s": 4, "the rest": 62}}, "structure": {"cell": {"a": 6.804, "c": 4.783}, "sites": [["Hg", "3e", 0.5, 0, 0], ["Ge", "1b", 0, 0, 0.5], ["O", "2d", "1/3", "2/3", 0.1221], ["F", "6i", 0.1261, 0.8739, 0.7138]], "relaxed_in": "r²SCAN+rVV10", "starting_structure": "a calculated one, made by putting other elements into a structure from the Materials Project or the Crystallography Open Database and relaxing it with the learned potential PET-OMat"}, "ground_state": {"method": "r²SCAN+rVV10", "program": "our DFT code", "energy_above_hull_meV_per_atom": 0, "magnetic_order": "none"}, "notes_on_the_results": {"notes": ["The rest of the states lies in shells that aren't named, such as most elements' outer s, or in no orbital, as between the atoms. At the conduction-band bottom it is so large that the named shells are a poor description. Most metals' empty p shells aren't projected on, so their neighbours' counts and shares take in part of that weight."]}, "run_times": {"this_property": ["Our DFT code, r²SCAN+rVV10 single point with density of states (12 atoms, 150 k-points, 1,200-point k-mesh for the density of states): 11 s on 16 vCPUs (AMD EPYC)."]}}